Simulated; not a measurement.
{"formula": "WMo2Cr", "space_group": "F-43m", "property": "magnetic ground state among collinear orders", "method": {"name": "r²SCAN", "program": "dft", "known_error": "On metals of V to Ni other than oxides and halides in our tests, it told rightly whether a magnet has a net moment or is an antiferromagnet in 82 of 96, made strong magnets' net moments 14% too large on average, and gave moments to 13 of 22 that have no magnetic order. Its competing phases and elements may have used any of our builds. Put on one zero, their energies agreed within 0.13 meV per atom in nine of ten, but about one magnetic run in fifty ended in another state."}, "notes": ["The moments are spins alone, and a site's is that within a sphere whose radius is about 0.4 of its atom's shortest bond.", "A label such as Mo1 counts that element's sites, in the structure's order.", "The values with spin–orbit coupling rest on a further run, with no atom moved and the spins started along c. All the others leave it out.", "Moments that are too large can reverse the polarisation's sign, as they do in iron.", "r²SCAN puts the magnetic metals Cr, Fe and Co too low in energy beside many of their compounds, so one that has been made can seem unstable, most of all where that element is among its competing phases.", "In our tests r²SCAN made most magnetic metals' net moments too large, a few by over half. A weak moment can be several times too large, and even a large one may not be real."], "caution": "Some of these results are doubtful; see the notes after them.", "values": {"magnetic_order": "ferromagnetic", "kind_of_order_is_decided_in_this_method": true, "net_moment_μB_per_formula_unit": 0.27, "magnetisation_T": 0.054, "site_moments_μB": {"W": -0.23, "Mo1": -0.28, "Mo2": 0.15, "Cr": 0.73}, "spin_polarisation_at_fermi_level_percent": -15, "with_spin_orbit": {"sizes_of_spin_moments_μB": {"W": 0.23, "Mo": {"from": 0.15, "to": 0.28}, "Cr": 0.73}, "net_spin_moment_μB_per_formula_unit": 0.27}, "without_it_on_the_same_k_points": {"sizes_of_spin_moments_μB": {"W": 0.24, "Mo": {"from": 0.15, "to": 0.28}, "Cr": 0.73}, "net_spin_moment_μB_per_formula_unit": 0.27}, "list_of_orders": [{"order": "parallel spins", "energy_meV_per_magnetic_atom": 0}, {"order": "no moments", "energy_meV_per_magnetic_atom": 25}]}, "structure": {"cell": {"a": 6.177}, "sites": [["W", "4a", 0, 0, 0], ["Mo", "4b", 0.5, 0.5, 0.5], ["Mo", "4c", 0.25, 0.25, 0.25], ["Cr", "4d", 0.75, 0.75, 0.75]], "relaxed_in": "r²SCAN", "starting_structure": "a calculated one from the Open Quantum Materials Database"}, "ground_state": {"method": "r²SCAN", "program": "dft", "energy_above_hull_meV_per_atom": 119}, "notes_on_the_results": {"notes": ["By their coarse meshes of k-points, the list's energies can be several meV off.", "The polarisation is averaged over about 0.1 eV, and is negative since it favours the minority spin.", "The opposed moments on Mo are too small to count in the order's name, and over 0.5 μB they would make it ferrimagnetic.", "This is the lowest state found from 14 collinear starts. The list's distances and energies, per Cr, are from rougher runs with fewer k-points, on the structure relaxed from parallel spins. With the two compared states relaxed and with the full k-points, the best other state lies 12.7 meV per Cr higher."]}}